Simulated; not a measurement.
{"formula": "Ca2ZrMoO6", "space_group": "P-1", "property": "magnetic ground state among collinear orders", "method": {"name": "r²SCAN+U (U = 2.7 eV on Mo)", "program": "dft", "known_error": "On oxides and halides with a U in our tests, it told rightly whether a magnet has a net moment or is an antiferromagnet in 158 of 184, missed measured ordered moments by 0.3 μB on average, and gave an order to 10 of 11 that really have none. Its competing phases and elements may have used any of our builds. Put on one zero, their energies agreed within 0.13 meV per atom in nine of ten, but about one magnetic run in fifty ended in another state."}, "notes": ["The moments are spins alone, and a site's is that within a sphere whose radius is about 0.4 of its atom's shortest bond. That holds only a third to three quarters of a 4d or 5d ion's spin.", "The gap in r²SCAN+U may be too narrow, but a U on Mo or W can also open a gap in a crystal that is really a metal."], "caution": "Some of these results are doubtful; see the notes after them.", "values": {"magnetic_order": "antiferromagnetic", "kind_of_order_is_decided_in_this_method": true, "net_moment_μB_per_formula_unit": 0.0, "site_moments_μB": {"Mo": [1.08, -1.08]}, "list_of_orders": [{"order": "the ground state's order (spins opposed in none of the Mo–Mo pairs at 5.57 Å, none at 5.59 Å, all at 5.64 Å and all at 5.66 Å)", "energy_meV_per_magnetic_atom": -18.5}, {"order": "spins opposed in none of the Mo–Mo pairs at 5.57 Å, all at 5.59 Å, half at 5.64 Å and none at 5.66 Å", "energy_meV_per_magnetic_atom": -12.7}, {"order": "spins opposed in all of the Mo–Mo pairs at 5.57 Å, none at 5.59 Å, none at 5.64 Å and all at 5.66 Å", "energy_meV_per_magnetic_atom": -11.7}, {"order": "spins opposed in all of the Mo–Mo pairs at 5.57 Å, all at 5.59 Å, half at 5.64 Å and none at 5.66 Å", "energy_meV_per_magnetic_atom": -10.8}, {"order": "parallel spins", "energy_meV_per_magnetic_atom": 0}]}, "structure": {"cell": {"a": 5.569, "b": 5.593, "c": 5.641, "alpha": 60.28, "beta": 60.63, "gamma": 89.71}, "sites": [["Ca", "2i", 0.2547, 0.7566, 0.5182], ["Zr", "1a", 0, 0, 0], ["Mo", "1e", 0.5, 0.5, 0], ["O", "2i", 0.1898, 0.3202, -0.0002], ["O", "2i", 0.2662, 0.7543, 0.0998], ["O", "2i", 0.3068, 0.191, 0.5028]], "relaxed_in": "r²SCAN+U (U = 2.7 eV on Mo)", "starting_structure": "a calculated one from the Alexandria database"}, "ground_state": {"method": "r²SCAN+U", "program": "dft", "energy_above_hull_meV_per_atom": 31}, "notes_on_the_results": {"notes": ["By their coarse meshes of k-points, the list's energies can be several meV off.", "Spins are parallel out to 5.59 Å, and opposed in all of the Mo–Mo pairs at 5.64 Å and in all at 5.66 Å. The spins form alternating (001) layers, 4.1 Å apart.", "This is the lowest state found from nine collinear starts. The list's distances and energies, per Mo, are from rougher runs with fewer k-points, on the structure relaxed from parallel spins. With the full k-points, and relaxed only where that promised a gain, this state lies 18.5 meV per Mo below parallel spins. Relaxing this order promised next to no gain, so its structure is the one to which the parallel start relaxed. The list leaves out further states, from −8.5 up.", "The electrons with a U may settle in several states, and this is the lowest that a search found in this cell."]}}